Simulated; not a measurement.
{"formula": "Co2ZnGe", "space_group": "Fm-3m", "property": "plasma frequency and Fermi velocity", "method": {"name": "r²SCAN", "program": "The DFT code and BoltzTraP2 26.3.1", "known_error": "In our tests on 28 metals, its plasma frequencies missed the measured ones by 13% in the median and were mostly too high, most of all in the magnets Fe and FeSn, at 1.7 and 2.6 times the measured."}, "notes": ["BoltzTraP2 interpolated the bands from 205 irreducible k-points. The sums over the Fermi surface are at 300 K, without spin–orbit coupling, averaged over magnetic domains. The plasma frequency is Drude's, unscreened. All electrons are taken to have one mean free path λ, which isn't calculated. Correlations that make electrons heavier are left out.", "These are the figures of the magnetic order that is given, and can change much with that order.", "The remaining notes are on the crystal's structure and ground state.", "r²SCAN puts the magnetic metals Cr, Fe and Co too low in energy beside many of their compounds, so one that has been made can seem unstable, most of all where that element is among its competing phases.", "r²SCAN can give a metal moments that are too large, or that the real one lacks, and can choose the wrong order."], "caution": "The crystal's structure or ground state is in some doubt; see the notes after the results.", "structure": {"cell": {"a": 5.691}, "sites": [["Co", "8c", 0.25, 0.25, 0.25], ["Zn", "4a", 0, 0, 0], ["Ge", "4b", 0.5, 0.5, 0.5]], "relaxed_in": "r²SCAN", "starting_structure": "a calculated one from the Materials Project"}, "values": {"plasma_frequency_eV": 4.64, "rms_fermi_velocity_1e5_m_per_s": 5.28, "resistivity_times_mean_free_path_1e-16_ohm_m2": 12.8}, "ground_state": {"method": "r²SCAN", "program": "dft", "energy_above_hull_meV_per_atom": 50, "magnetic_order": "antiferromagnetic"}, "notes_on_the_results": {"notes": ["The remaining notes are on the crystal's structure and ground state.", "In its magnetic order, a distortion strains the crystal by up to 2.1%, which is averaged out in the structure that is given."]}, "run_times": {"this_property": ["r²SCAN single point with band energies, 3 runs (8 atoms, 864 k-points, spin-polarised): from 28 s (bands at 90 k-points) to 53 s (bands at 320 k-points) on 16 vCPUs, summing to 2.2 min.", "BoltzTraP2, band interpolation and Boltzmann transport, 2 runs (8 atoms, 10 bands): 7 s (90 irreducible k-points) and 7 s (205 irreducible k-points) on 4 vCPUs (AMD EPYC).", "Together these used 36 vCPU-minutes."]}}